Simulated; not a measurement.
{"formula": "Dy2Be2GeO7", "space_group": "P-42_1m", "property": "band gap under pressure", "method": {"name": "r²SCAN, from cells of slightly less and more volume with the shape and atoms relaxed, at 0 K", "program": "our DFT code", "known_error": "In our tests of r²SCAN on nine mostly stiff crystals without moments, the gap's dE/d ln V was on average 1.0 eV from the measured one and its dE/dP 7 meV per GPa, though a soft crystal's error per GPa can be many times that; none of those tests used our PAW files with 4f in the core."}, "notes": ["With 4f held in the core, the band edges are those of the other electrons, and the real crystal may have a 4f level between them.", "The remaining notes are on the crystal's structure and ground state.", "Dy is calculated as trivalent, with its 4f electrons held in the core, so their moment and levels are left out. Its PAW file is pslibrary's, regenerated with an added f projector that was set by agreement with VASP.", "The gap in r²SCAN is usually too narrow, but the 4f levels that are left out, above all Pr's and Tb's, can really lie inside a wide gap, and make the real one narrower still."], "structure": {"cell": {"a": 7.382, "c": 4.777}, "sites": [["Dy", "4e", 0.1582, 0.6582, 0.4945], ["Be", "4e", 0.3648, 0.8648, 0.0479], ["Ge", "2a", 0, 0, 0], ["O", "2c", 0, 0.5, 0.8145], ["O", "4e", 0.3578, 0.8578, 0.7177], ["O", "8f", 0.0811, 0.1712, 0.7832]], "relaxed_in": "r²SCAN", "starting_structure": "a measured one from the Crystallography Open Database"}, "values": {"gap_slope_with_pressure_meV_per_GPa": 29.4, "gap_slope_with_log_volume_eV": -4.96, "least_direct_gap_slope_with_log_volume_eV": -4.96, "hydrostatic_bulk_modulus_GPa": 169}, "ground_state": {"method": "r²SCAN", "program": "our DFT code", "energy_above_hull_meV_per_atom": 0, "band_gap_eV": 5.29, "magnetic_order_without_4f_moments": "none"}, "notes_on_the_results": {"notes": ["With 2% less and more volume (steps of 0.02 in ln V), and the shape and atoms relaxed, the pressure changes by +3.52 and −3.24 GPa, which is a bulk modulus of 169 GPa. Each 1% of volume changes a by 0.32% and c by 0.37%.", "The r²SCAN gap changes by +98 meV when squeezed and by −100 meV when stretched, so dE/d ln V is −4.96 eV and dE/dP is 29.4 meV per GPa.", "The gap stays direct, so the least direct gap has nearly the same slope."]}, "run_times": {"this_property": ["Our DFT code, r²SCAN relaxation in a fixed cell, 5 runs (24 atoms, 144 k-points): from 15 s (2 steps) to 34 s (5 steps) on 16 vCPUs (AMD EPYC), summing to 1.8 min.", "Our DFT code, r²SCAN single point with band energies (24 atoms, 45 k-points, bands at 31 k-points): 21 s on 4 vCPUs (AMD EPYC).", "Our DFT code, r²SCAN single point with band energies, 2 runs (24 atoms, 45 k-points, bands at 31 k-points): 10 to 13 s each on 16 vCPUs (AMD EPYC).", "Together these used 36 vCPU-minutes."]}}